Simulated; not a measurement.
{"formula": "La5SnSi2", "space_group": "I4/mcm", "property": "plasma frequency and Fermi velocity", "method": {"name": "r²SCAN", "program": "The DFT code and BoltzTraP2 26.3.1", "known_error": "In our tests on 28 metals, its plasma frequencies missed the measured ones by 13% in the median and were mostly too high, most of all in the magnets Fe and FeSn, at 1.7 and 2.6 times the measured."}, "notes": ["BoltzTraP2 interpolated the bands from 5517 irreducible k-points. The sums over the Fermi surface are at 300 K, without spin–orbit coupling. The plasma frequency is Drude's, unscreened. All electrons are taken to have one mean free path λ, which isn't calculated. Correlations that make electrons heavier are left out.", "These are the figures of the magnetic order that is given, and can change much with that order.", "The remaining notes are on the crystal's structure and ground state.", "r²SCAN can give a metal moments that are too large, or that the real one lacks, and can choose the wrong order."], "structure": {"cell": {"a": 8.139, "c": 14.703}, "sites": [["La", "4c", 0, 0, 0], ["La", "16l", 0.1757, 0.6757, 0.1402], ["Sn", "4a", 0, 0, 0.25], ["Si", "8h", 0.3877, 0.8877, 0]], "relaxed_in": "r²SCAN", "starting_structure": "a calculated one from the Alexandria database"}, "values": {"plasma_frequency_eV": 1.89, "rms_fermi_velocity_1e5_m_per_s": 2.36, "resistivity_times_mean_free_path_1e-16_ohm_m2": 35.7, "lowest_plasma_frequency_eV": 1.63, "highest_plasma_frequency_eV": 2.0, "resistivity_times_mean_free_path_along_best_axis_1e-16_ohm_m2": 31.2, "resistivity_times_mean_free_path_along_worst_axis_1e-16_ohm_m2": 49.8, "spin_polarisation_of_current_percent": 24}, "ground_state": {"method": "r²SCAN", "program": "dft", "energy_above_hull_meV_per_atom": 0, "magnetic_order": "ferromagnetic"}, "notes_on_the_results": {"notes": ["The plasma frequency is 2.00 eV in the ab plane and 1.63 along c, with a root mean square of 1.89.", "The resistivity times λ is 31.2 × 10⁻¹⁶ Ω m² in the ab plane and 49.8 along c, with a harmonic mean of 35.7.", "The mean plasma frequency is 1.49 eV for the majority spin and 1.16 eV for the minority spin, which add in squares. In these sums the two spins have 0.58 and 0.17 states per eV and atom, with root-mean-square velocities of 2.11 and 3.07 × 10⁵ m/s. With one relaxation time, the current's spin polarisation is 24%, in favour of the majority spin."]}, "run_times": {"this_property": ["r²SCAN single point with band energies, 23 runs (16 atoms, 200 k-points, spin-polarised): from 30 s (bands at 22 k-points) to 3.4 min (bands at 320 k-points) on 16 vCPUs (AMD EPYC), summing to 56 min.", "BoltzTraP2, band interpolation and Boltzmann transport, 6 runs (16 atoms): from 4 s (22 bands, 22 irreducible k-points) to 41 s (23 bands, 1,939 irreducible k-points) on 4 vCPUs (AMD EPYC), summing to 69 s.", "BoltzTraP2, band interpolation and Boltzmann transport (16 atoms, 23 bands, 5,517 irreducible k-points): 2.6 min on 32 vCPUs (AMD EPYC).", "Together these used 16 vCPU-hours."]}}